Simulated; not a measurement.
{"formula": "C12H20N4O2", "space_group": "P-1", "property": "orbital make-up of the electronic states", "method": {"name": "r²SCAN+rVV10, with Löwdin's projections of the states", "program": "our DFT code", "known_error": "In our tests on 61 crystals, our DFT code and VASP agreed within 0.05 eV on a centre and 1 point on a share nine times in ten, but another choice of orbitals often changes a share by 10 to 60% of itself, and typically moves a centre by 0.1 eV, or by 0.3 for an early metal's d and 0.7 for a metal's p."}, "notes": ["Our DFT code projects the states on free atoms' orbitals, made orthogonal by Löwdin's method, and our own script averages over energy, so counts and shares are approximate.", "A shell's centre is the mean energy of the middle 80% of its filled states, over all its element's atoms, and its marks are the means around their 10% and 90% points. Its count includes its share of the bonds, so a formally empty shell has one too.", "What a shell has below the lowest energy that is counted, as in the 2s bands of N, O and F, is left out, so its count can be short.", "Energies are from the valence-band top, and states are counted down to −12 eV. A shell may have gaps between its marks, so its centre is a mean and needn't be a level. Weight in a distant band can pull a mark far out, and the centre too.", "The shares of the highest filled and the lowest empty state are means over any states that are degenerate with them. Those within 0.3 eV can differ, since a flatter band nearby can outweigh that state.", "The rest of the states lies in shells that aren't named, such as most elements' outer s, or in no orbital, as between the atoms.", "The remaining notes are on the crystal's structure and ground state.", "In a crystal of molecules, the gap in r²SCAN+rVV10 was typically 35 to 45% narrower than by G₀W₀ in our tests."], "structure": {"cell": {"a": 6.147, "b": 8.994, "c": 10.992, "alpha": 86.6, "beta": 86.95, "gamma": 88.41}, "sites": [["C", "2i", 0.007, 0.1171, 0.1379], ["C", "2i", 0.0175, 0.4783, 0.785], ["C", "2i", 0.0619, 0.7789, 0.9651], ["C", "2i", 0.1912, 0.9697, 0.809], ["C", "2i", 0.189, 0.869, 0.4024], ["C", "2i", 0.2527, 0.6151, 0.5], ["C", "2i", 0.2819, 0.6492, 0.0876], ["C", "2i", 0.2819, 0.752, 0.9881], ["C", "2i", 0.3363, 0.7724, 0.4829], ["C", "2i", 0.4278, 0.792, 0.6956], ["C", "2i", 0.4295, 0.2204, 0.568], ["C", "2i", 0.4672, 0.8157, 0.9115], ["H", "2i", 0.0229, 0.8718, 0.4427], ["H", "2i", 0.0764, 0.1782, 0.2094], ["H", "2i", 0.0976, 0.4146, 0.713], ["H", "2i", 0.1346, 0.5515, 0.8207], ["H", "2i", 0.1136, 0.4526, 0.2529], ["H", "2i", 0.0804, 0.6176, 0.5302], ["H", "2i", 0.1323, 0.0367, 0.1076], ["H", "2i", 0.1572, 0.0252, 0.7217], ["H", "2i", 0.1883, 0.8226, 0.3128], ["H", "2i", 0.2304, 0.0554, 0.8704], ["H", "2i", 0.247, 0.9829, 0.39], ["H", "2i", 0.2705, 0.5615, 0.4134], ["H", "2i", 0.345, 0.5491, 0.5666], ["H", "2i", 0.3212, 0.293, 0.515], ["H", "2i", 0.3749, 0.106, 0.5685], ["H", "2i", 0.4439, 0.4912, 0.1947], ["H", "2i", 0.4242, 0.2539, 0.6621], ["H", "2i", 0.3982, 0.3841, 0.8913], ["H", "2i", 0.403, 0.2666, 0.105], ["H", "2i", 0.4586, 0.0917, 0.0466], ["O", "2i", 0.3113, 0.843, 0.6013], ["O", "2i", 0.4384, 0.3123, 0.3077], ["N", "2i", 0.0697, 0.3016, 0.9578], ["N", "2i", 0.0699, 0.6198, 0.1173], ["N", "2i", 0.3848, 0.8726, 0.7951], ["N", "2i", 0.4543, 0.594, 0.1514]], "relaxed_in": "r²SCAN+rVV10", "starting_structure": "a measured one from the Crystallography Open Database"}, "values": {"filled_shells": {"C 2p": {"electrons_per_atom": 2.8, "centre_eV": -5.76, "lower_mark_eV": -9.1, "upper_mark_eV": -2.7}, "H 1s": {"electrons_per_atom": 0.6, "centre_eV": -5.86, "lower_mark_eV": -9.4, "upper_mark_eV": -3.6}, "O 2p": {"electrons_per_atom": 4.5, "centre_eV": -4.68, "lower_mark_eV": -9.0, "upper_mark_eV": -2.0}, "N 2p": {"electrons_per_atom": 3.4, "centre_eV": -5.17, "lower_mark_eV": -9.7, "upper_mark_eV": -0.8}}, "shares_within_0.3_eV_of_the_valence_band_top_percent": {"N 2p": 60, "C 2p": 34, "H 1s": 3, "the rest": 3}, "shares_within_0.3_eV_of_the_conduction_band_bottom_percent": {"C 2p": 37, "N 2p": 32, "H 1s": 16, "O 2p": 1, "the rest": 14}, "shares_of_the_highest_filled_state_percent": {"N 2p": 60, "C 2p": 34, "H 1s": 3, "the rest": 3}, "shares_of_the_lowest_empty_state_percent": {"C 2p": 39, "N 2p": 34, "H 1s": 15, "O 2p": 1, "the rest": 11}}, "ground_state": {"method": "r²SCAN+rVV10", "program": "our DFT code", "energy_above_hull_meV_per_atom": 146, "magnetic_order": "none"}, "notes_on_the_results": {"notes": ["The remaining notes are on the crystal's structure and ground state.", "Its volume ends 8% smaller than in the measured structure from which it began. The calculation leaves out thermal and zero-point expansion."]}, "run_times": {"this_property": ["Our DFT code, r²SCAN+rVV10 single point with density of states (76 atoms, 36 k-points, 315-point k-mesh for the density of states): 4.3 min on 16 vCPUs (Intel Xeon)."]}}